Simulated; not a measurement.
{"material": "amorphous Ta₅₉Sc₂₃Ti₁₃La₅ oxide", "nominal_atomic_percent": {"La": 1.58, "O": 68.3, "Sc": 7.29, "Ta": 18.7, "Ti": 4.12}, "how_its_cells_were_made": "The learned potential PET-MAD-S 1.6 cooled 6 melts of about 100 atoms (starting temperature 3900 to 4400 K) at 87 to 96 K/ps, with its pressure corrected to DFT's, to 45% of their starting temperature, and then to 300 K in a few ps. VASP, in r²SCAN+rVV10 without spin, then relaxed each glass's atoms and volume at 0 K. Springs kept the hot anions from pairing. So fast a quench leaves more disorder than a real glass has, and the composition may really crystallise or unmix.", "cells": 6, "density": {"method": "The volume that VASP's r²SCAN+rVV10 gave after the learned potential's quench.", "known_error": "It was 4% from the measured density (root mean square) in 45 oxide glasses and dense films.", "g_per_cm3": 6.66}, "thermal_conductivity": {"method": "Calculated by the harmonic theory of Allen and Feldman, in r²SCAN+rVV10 without spin, by our plane-wave PAW DFT code. That relaxed each cell's atoms again at its volume, to 0.003 eV/Å, and found its force constants by perturbation theory, at 500 eV and Γ. They were interpolated to 4×4×4 wavevectors, with the long-ranged forces of the Born charges. A mode's diffusivity sums its couplings to the others by the heat flux, and we gave that sum's delta function a Gaussian's standard deviation of 1.1 to 1.2 meV, which is four spacings of the lower half of the modes. The modes have Bose–Einstein statistics, and the structure is frozen at every temperature. Anharmonicity, the long free paths of sound waves, any electrons' heat and a film's interfaces are left out.", "known_error": "It usually reads low, and it failed its check on films. For about 55 bulk oxide glasses at room temperature, it gave a median 0.8 of the measured value, and 0.65 to 1.1 for eight in ten. About a quarter of those were measured as diffusivities, which we multiplied by our own heat capacities. For 19 oxide and nitride films the median was 0.8 too, but that range was 0.5 to 1.6, and it predicted the changes between one laboratory's films no better than assuming none. In–Zn and In–Ga–Zn oxides read 0.45 to 0.75, and no oxide of Hf or Zr could be checked. Other temperatures are nearly unchecked, and the cold values can be much lower still, as Si₃N₄'s was at 100 K.", "numerical_tests": "In tests on three to fourteen oxide cells each, other k-points, a higher cutoff or HSE06 moved the value at 300 K by under 2%. Twice the atoms moved Al₂O₃'s by 2%, and SiO₂'s by −1 ± 8%. VASP's force constants, with our own sum, agreed within 3% in two cells.", "at_300_k_w_per_m_k": 0.781, "its_standard_error_over_the_cells": 0.03, "by_cell_at_300_k_w_per_m_k": {"1": 0.775, "2": 0.848, "3": 0.699, "4": 0.862, "5": 0.761, "6": 0.738}, "thermal_diffusivity_at_300_k_mm2_per_s": 0.33, "by_temperature_w_per_m_k": {"100 K": 0.38, "150 K": 0.529, "200 K": 0.64, "250 K": 0.721, "300 K": 0.781, "400 K": 0.857, "500 K": 0.901, "600 K": 0.928}}, "minimum_thermal_conductivity": {"method": "Cahill and Pohl's formula, for comparison, with the speeds of sound from Voigt's averages of VASP's r²SCAN+rVV10 elastic constants. For those a learned potential proposed how the ions follow a strain.", "known_error": "For about 75 oxides and nitrides, the value at 300 K was a median 1.0 times the measured one, and 0.7 to 1.6 for eight in ten. Such cells' Young's moduli average about a fifth under the measured ones, so the speeds are probably a tenth low.", "longitudinal_and_transverse_speeds_km_per_s": [4.61, 2.47], "at_300_k_w_per_m_k": 0.87, "at_high_temperature_w_per_m_k": 0.96}, "thermodynamics": {"method": "Our harmonic sums over the same r²SCAN+rVV10 modes of our DFT code, at constant volume.", "known_error": "They weren't checked against measurements. They leave out anharmonicity, expansion, the glass transition and the configurational entropy.", "heat_capacity_j_per_g_k": {"100 K": 0.147, "150 K": 0.221, "200 K": 0.279, "250 K": 0.322, "300 K": 0.355, "400 K": 0.397, "500 K": 0.422, "600 K": 0.437}, "vibrational_entropy_at_300_k_j_per_k_and_mole_of_atoms": 19.6, "zero_point_energy_mev_per_atom": 71.0}, "vibrations": {"method": "Our sums over the same harmonic r²SCAN+rVV10 modes and Allen–Feldman diffusivities of our DFT code, with the cells pooled. A participation ratio is 1 where all atoms share a mode's energy equally.", "known_error": "They weren't checked against measurements. In four cells of various glasses, VASP's wavenumbers agreed within about 5 cm⁻¹ (root mean square). So small a cell describes the lowest band poorly, and overstates a localised mode's participation ratio.", "columns": ["per cent of the modes", "their mean diffusivity in mm²/s", "per cent of the conductivity at 300 K", "their mean participation ratio at Γ", "per cent of the infrared intensity at Γ, by the Born charges of every cell"], "by_wavenumber_per_cm": {"0 to 100": [9.7, 0.516, 20.4, 0.23, 0.8], "100 to 200": [16.9, 0.353, 23.4, 0.34, 4.6], "200 to 300": [16.8, 0.318, 19.4, 0.41, 14.7], "300 to 400": [15.2, 0.292, 14.5, 0.38, 18.0], "400 to 500": [12.3, 0.248, 8.6, 0.31, 16.2], "500 to 600": [9.1, 0.247, 5.3, 0.24, 17.0], "600 to 700": [8.2, 0.286, 4.5, 0.23, 16.2], "700 to 800": [4.4, 0.318, 2.1, 0.23, 6.7], "800 to 900": [4.7, 0.254, 1.5, 0.18, 3.8], "900 to 1000": [2.4, 0.127, 0.3, 0.09, 1.9], "1000 to 1100": [0.1, 0.004, 0.0, 0.04, 0.0]}}, "dielectric_response": {"method": "Perturbation theory in r²SCAN+rVV10 by our DFT code, on a shifted 2×2×2 mesh, with the ions' part from the harmonic modes at Γ. One soft mode can dominate that part in a cell, so these are medians over every cell.", "known_error": "These weren't themselves checked against measurements. In 356 oxide cells both constants were a median 2% above those of a method in VASP, whose static constant erred by about 25% against measured oxides. That one was 1.6 to 1.8 times too high for five of nine films with much La or Zr, and only 0.4 to 0.6 of the four highest measured constants, those of Nb₂O₅, SrTa₂O₆, LaLuO₃ and a bismuth borate.", "electronic_dielectric_constant": 4.48, "static_dielectric_constant": 21.0, "mean_born_charges_e": {"La": 4.56, "O": -2.48, "Sc": 4.12, "Ta": 5.97, "Ti": 4.88}}, "run_times": ["r²SCAN+rVV10 relaxation, perturbation theory with a field and Allen–Feldman sums in our DFT code, 6 runs (98 to 101 atoms): 475 to 645 s each on 16 vCPUs (AMD EPYC)."]}